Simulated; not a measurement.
{"film": "amorphous sp²-bonded BN", "guest": "Mg", "charge": "0", "method": "Plane-wave PAW DFT in our DFT code, at Γ, in fixed periodic cells with one added atom of the guest. Many starts were proposed by a learned potential, and r²SCAN found every structure here, with a cutoff of 330 eV, coarse grids and a held total spin. Energies are single points at those structures, with a free spin and the program's search for lower electronic states, in r²SCAN, r²SCAN+rVV10 and PBEsol at 570 eV, and in HSE06 and DD-PBE0 at 510 eV. (The cutoffs are smooth, and the program's warnings quote their upper ends, 10% higher.) Another method may prefer another site, spin or path than r²SCAN's. DD-PBE0 is PBE0 with 1/ε∞ of exact exchange, here 0.27. A full shell with a wide gap was tested for a magnetic state only in r²SCAN. There is no spin–orbit coupling, and no thermal or zero-point term. A cell's highest filled and lowest empty Kohn–Sham levels are given where they lie at the guest, shifted for its images, which can put them outside the gap.", "cells": "The film is modelled by 5 periodic cells, with no surface, which were chosen from 12 for a low energy and a wide gap. Each was built from chosen groups, with no dangling bond, by Wooten, Winer and Weaire's bond switching on our own rough springs, at a chosen 2.1 g/cm³, so its chemistry is assumed, and a deposited film has more defects. The learned potential PET-MAD-S 1.6 then relaxed each, with or without a brief anneal, and kept whichever of 20 or more local disturbances lowered it, and r²SCAN+rVV10 relaxed it to zero stress. This record uses 3 of them.", "check_against_measurements": "This film and charge haven't been checked. In the method's main check, which it missed, singly charged ions' barriers in SiO₂ and As₂Se₃ were about a quarter too low. Six looser comparisons were from 56% too low to 31% too high, and four disputed or doubtful measurements were missed by factors of 2 to 9.", "known_errors": "Cells' barriers scatter by a median 21% of their mean. A missed chain leaves a barrier too high, and a missed site too low. Searched twice as hard from another seed, 11 barriers under 2.8 eV moved by a mean of 7% (37% at worst). Higher ones are usually too high: 11 moved by a mean of 12% (39% at worst), mostly downwards. The RPA, at r²SCAN's structures, differed from 113 full shells' barriers by a mean of 4%, and VASP's r²SCAN from 14 barriers by 1%. In cells four times as large, 9 barriers at charge +1 moved by a mean of 1.4%, and 3 other saddles weren't found again. Real films have rarer and deeper traps, and other defects, than a few small cells do.", "film_alone": {"atoms_in_a_cell": {"B": 66, "N": 66}, "density_g_per_cm3": 2.14, "r²SCAN_permittivity_at_Γ_as_a_median_of_three_cells": {"static": 5.74, "optical": 3.69}, "gap_at_Γ_eV": {"r²SCAN": 2.53, "r²SCAN+rVV10": 2.5, "PBEsol": 1.99, "HSE06": 3.39, "DD-PBE0": 4.33}, "flaws_summed_over_these_cells": {"B with 4 bonds": 2}}, "definitions": "A cell's barrier is the highest top on the lowest chain of hops found that takes the guest from its lowest site to a site at least 10 Å away, and counts from the lowest site. The search, in r²SCAN, pulled the guest from the low sites in many directions, ran elastic bands between some of them, converged the saddles that mattered, and relaxed to both sides of each. The other methods were run only at the first site and r²SCAN's one or two highest tops, so they can miss their own highest. It's that atom's own barrier, with no field and no other defect. The charge is the whole cell's, and the barrier has no correction for its images. The film's strain energy is that of its atoms as they stand, with the guest taken away, over the untouched film. Its lasting change compares the last site with the first, each emptied and relaxed. Two of the film's atoms count as bonded up to 0.33 Å over their covalent radii's sum, unless both are Si, Ge, B or P and they share two or more N, O or C neighbours. A bond is listed as broken or made only if their distance also changes by over 0.5 Å, and a metal's contacts with metals, Si or Ge aren't listed.", "this_charge's_mean_energy_over_the_stablest_at_mid-gap_eV": {"r²SCAN": 0.0, "HSE06": 0.0}, "methods_spread_percent_of_r²SCAN's": 8, "methods_agree_on_the_cells'_order": false, "by_cell": {"cell 1": {"search": "6 paths that a learned potential proposed, 155 pulls (10 of them drawing together atoms of the film that had lost a bond) and 9 bands met 91 sites and 35 converged saddles, in 12,882 force calls, of which the last 4,180 gained little or nothing.", "r²SCAN": {"lowest_site": {"film's_bonds_changed": {"broken": {"B–N": 2}, "made": {"B–B": 1, "B–N": 4}}, "neighbours_Å": "N 2.08, N 2.27, N 2.35, N 2.36, N 2.39, N 2.53, B 2.54, B 2.54, N 2.63", "guest's_Bader_charge_e": 1.73, "cell's_moment_μB": 0, "film's_strain_energy_eV": 3.31, "atoms_within_3.6_Å_of_the_guest_xyz": "N 0.64 -1.25 1.53; N -2.09 -0.86 0.26; N 0.08 -0.32 -2.33; N -0.16 -2.24 -0.73; N -0.02 2.39 -0.08; B -0.04 -2.30 0.85; N 2.07 -1.06 -1.00; B 0.89 -1.54 -1.81; B 2.41 0.28 -0.76; N 1.72 1.38 -1.45; B 0.66 0.98 -2.41; B -1.68 -1.93 -0.99; B -1.80 -1.66 1.43; B 1.41 2.46 -0.48; B -2.80 0.40 0.61; B -0.48 3.02 1.19; B -1.23 -0.56 -3.01; B 1.76 -1.70 2.28; N 3.28 0.64 0.35; N -2.17 -1.36 -2.31; B 2.94 0.56 1.74; B -0.64 3.24 -1.12; N -3.28 1.35 -0.40; N -2.84 0.92 1.97"}, "highest_top": {"distance_from_the_lowest_site_Å": 10.2, "film's_bonds_changed_since_then": {"broken": {"B–N": 2}}, "neighbours_Å": "N 1.95, N 1.99, N 2.01, N 2.19, B 2.22, N 2.40", "guest's_Bader_charge_e": 1.72, "cell's_moment_μB": 0, "film's_strain_energy_eV": 3.89, "atoms_within_3.6_Å_of_the_guest_xyz": "N 0.91 1.57 0.71; N 1.63 -1.12 -0.23; N -2.00 0.01 0.12; N -0.70 -1.97 -0.64; B -1.76 -0.92 -0.98; B -0.35 2.21 0.51; B 0.70 -2.23 -0.43; N -0.96 2.03 -0.84; B 2.12 -0.61 1.09; N 1.25 -0.39 2.33; B -2.29 1.38 -0.49; B 1.25 1.28 2.14; B 2.25 -0.64 -1.52; B 2.08 1.86 -0.43; B -0.31 0.00 2.89; B -2.47 -0.56 1.48; N 2.61 0.73 -1.50; N -1.59 -0.81 2.56; B 0.01 2.73 -1.72; N -1.14 2.58 1.67; N -2.15 -0.86 -2.34; B -0.80 1.70 2.76; N 1.37 2.93 -1.23"}, "hops": [{"top_eV": 1.93, "top_is": "the highest point of a pull or a band, as no saddle converged", "neighbours_at_the_top_Å": "N 1.94, N 2.19, N 2.25, B 2.28", "next_site_eV": 1.01, "neighbours_there_Å": "N 2.21, N 2.26, N 2.26, N 2.27, N 2.42, B 2.43", "guest_moves_Å": 5.8, "film's_largest_move_Å": 0.3}, {"top_eV": 1.69, "neighbours_at_the_top_Å": "N 2.21, N 2.23, N 2.42", "next_site_eV": 0.62, "neighbours_there_Å": "N 2.12, N 2.13, N 2.23, N 2.26, N 2.40, N 2.43, B 2.46", "guest_moves_Å": 3.1, "film's_largest_move_Å": 0.4}, {"top_eV": 2.2, "neighbours_at_the_top_Å": "N 2.08, N 2.34, B 2.39, B 2.76, B 2.85", "next_site_eV": 1.96, "neighbours_there_Å": "N 2.06, N 2.15, N 2.17, N 2.30, B 2.48, B 2.75", "guest_moves_Å": 3.6, "film's_largest_move_Å": 0.9, "lesser_sites_passed": 1}, {"top_eV": 2.35, "neighbours_at_the_top_Å": "N 1.95, N 1.99, N 2.01, N 2.19, B 2.22, N 2.40", "next_site_eV": 1.61, "neighbours_there_Å": "N 2.03, N 2.06, N 2.11, N 2.18, N 2.25, N 2.30, B 2.39, B 2.39", "guest_moves_Å": 2.5, "film's_largest_move_Å": 0.8, "lesser_sites_passed": 1}], "film's_bonds_changed_at_the_end": {"broken": {"B–B": 2, "B–N": 3}}, "lasting_change_in_the_film_eV": -0.14}}, "cell 2": {"search": "5 paths that a learned potential proposed, 161 pulls (33 of them drawing together atoms of the film that had lost a bond) and 5 bands met 73 sites and 26 converged saddles, in 11,599 force calls, of which the last 7,270 gained little or nothing.", "r²SCAN": {"lowest_site": {"film's_bonds_changed": {"broken": {"B–N": 6}, "made": {"B–N": 5, "B–B": 1}}, "neighbours_Å": "N 1.94, N 2.06, N 2.21", "guest's_Bader_charge_e": 1.73, "cell's_moment_μB": 0, "film's_strain_energy_eV": 2.79, "atoms_within_3.6_Å_of_the_guest_xyz": "N 1.01 -1.65 0.17; N -1.33 -0.28 -1.55; N -0.58 -1.02 1.88; B 0.76 -1.74 1.55; B -0.45 -1.04 -2.43; N 2.51 1.19 0.64; B -1.81 0.99 -2.07; B -1.71 -1.90 1.73; B -0.89 -0.07 2.96; N 0.53 -0.28 -3.11; B 0.47 1.16 -2.91; B 3.17 0.09 -0.23; B 1.99 -2.46 -0.39; B -2.24 -1.64 -1.73; N -0.85 1.90 -2.73; N 3.07 -0.08 -1.62; N -2.60 -2.26 -0.44; N -1.02 -2.36 -2.38; N -1.80 1.12 2.87"}, "highest_top": {"distance_from_the_lowest_site_Å": 9.2, "film's_bonds_changed_since_then": {"broken": {"B–N": 2}, "made": {"B–N": 4}}, "neighbours_Å": "N 1.99, N 2.07, N 2.15, B 2.39, N 2.39, N 2.51", "guest's_Bader_charge_e": 1.73, "cell's_moment_μB": 0, "film's_strain_energy_eV": 2.43, "atoms_within_3.6_Å_of_the_guest_xyz": "N -0.73 -1.11 -1.48; N -1.32 0.01 1.59; N 0.70 0.96 -1.80; B 0.34 -0.40 -2.25; B 0.87 1.53 1.62; N 1.54 1.79 0.36; B -0.12 -0.64 2.31; N 1.04 0.20 2.27; B 1.82 1.55 -1.02; B -0.35 -2.47 -0.88; B -1.44 1.45 1.79; B -2.06 -1.04 -2.08; N -0.24 2.28 2.12; N 1.13 -2.71 -1.07; B -2.65 -0.72 1.51; B 0.08 2.23 -2.28; B -1.45 -2.97 0.79; N -0.09 -1.93 2.89; B 0.03 -3.01 1.77; N 1.09 -1.20 -3.12; N -2.60 -2.11 1.24"}, "hops": [{"top_eV": 1.61, "neighbours_at_the_top_Å": "N 1.91, N 2.00, N 2.11, N 2.28", "next_site_eV": 0.74, "neighbours_there_Å": "N 2.02, N 2.15, N 2.30, N 2.46, N 2.55", "guest_moves_Å": 1.9, "film's_largest_move_Å": 1.4, "lesser_sites_passed": 1}, {"top_eV": 1.93, "neighbours_at_the_top_Å": "N 1.97, N 2.13, B 2.19, N 2.30, B 2.32, N 2.35, N 2.39", "next_site_eV": 0.65, "neighbours_there_Å": "N 2.12, N 2.22, N 2.30, N 2.41", "guest_moves_Å": 4.2, "film's_largest_move_Å": 0.4}, {"top_eV": 3.2, "neighbours_at_the_top_Å": "N 1.99, N 2.07, N 2.15, B 2.39, N 2.39, N 2.51", "next_site_eV": 2.1, "neighbours_there_Å": "N 2.14, N 2.15, N 2.33, N 2.45, B 2.46, N 2.50, N 2.59", "guest_moves_Å": 6.3, "film's_largest_move_Å": 0.4}], "film's_bonds_changed_at_the_end": {"broken": {"B–N": 2}, "made": {"B–N": 4}}, "lasting_change_in_the_film_eV": -1.09}}, "cell 3": {"search": "13 paths that a learned potential proposed, 746 pulls (143 of them drawing together atoms of the film that had lost a bond) and 17 bands met 243 sites and 91 converged saddles, in 43,149 force calls, of which the last 7,468 gained little or nothing. It had gone on from a lower site that was found after it first ended.", "r²SCAN": {"lowest_site": {"film's_bonds_changed": {"broken": {"B–N": 6}, "made": {"B–B": 1, "B–N": 7}}, "neighbours_Å": "N 2.10, N 2.13, N 2.29, N 2.37", "guest's_Bader_charge_e": 1.72, "cell's_moment_μB": 0, "film's_strain_energy_eV": -0.35, "atoms_within_3.6_Å_of_the_guest_xyz": "N -1.86 -0.43 0.88; N 0.10 1.91 -0.93; N 1.46 0.25 1.75; N 0.73 -1.86 -1.28; B -1.24 -1.04 1.98; B -1.30 2.11 -0.74; B 2.24 -0.91 1.28; N -1.72 2.03 0.63; B -2.24 0.89 1.30; B 0.94 -2.65 0.01; N 1.46 -2.12 1.24; N -0.73 -0.10 3.05; B 0.66 0.20 3.10; B 1.89 -1.42 -2.13; B 1.23 2.94 -0.20; B 2.39 1.41 1.74; B -0.41 -2.54 -2.06; N 2.38 2.28 0.58; N -0.79 -2.42 2.18; B 0.48 2.57 -2.17; B 0.63 -2.40 2.48; N 3.08 -0.75 -1.69"}, "highest_top": {"distance_from_the_lowest_site_Å": 10.7, "film's_bonds_changed_since_then": {"broken": {"B–N": 3}, "made": {"B–N": 2}}, "neighbours_Å": "N 1.98, N 2.01, B 2.22, N 2.45", "guest's_Bader_charge_e": 1.72, "cell's_moment_μB": 0, "film's_strain_energy_eV": 1.35, "atoms_within_3.6_Å_of_the_guest_xyz": "N 0.29 -1.96 0.09; N 0.40 1.39 1.40; B -0.48 2.10 0.52; N -0.04 2.27 -0.92; B -0.16 -2.19 1.46; B -0.40 -2.42 -1.12; N 2.19 -1.05 -1.23; B 1.89 -2.00 -0.04; N 0.66 -1.38 2.37; B -1.03 1.79 -1.94; N -1.97 1.96 0.66; N -2.48 -1.25 0.75; B 1.26 -1.14 -2.34; N -2.28 1.13 -1.61; B 1.59 1.59 2.05; B 1.93 -0.79 2.23; B -2.84 1.24 -0.28; N 2.82 -1.23 1.15; N 0.43 -2.32 -2.34; B -2.77 -1.76 -0.58; N -1.81 -2.62 -1.23; B -0.07 -0.74 3.38; B 1.27 2.94 -1.39; N 1.08 -0.10 -3.35"}, "hops": [{"top_eV": 1.83, "neighbours_at_the_top_Å": "N 2.10, N 2.19, N 2.29, N 2.29, N 2.64", "next_site_eV": 1.35, "neighbours_there_Å": "N 2.08, N 2.18, N 2.23, N 2.38, N 2.72", "guest_moves_Å": 0.2, "film's_largest_move_Å": 1.5}, {"top_eV": 2.67, "neighbours_at_the_top_Å": "N 2.06, N 2.19, B 2.26, N 2.39, N 2.68", "next_site_eV": 2.29, "neighbours_there_Å": "N 2.15, N 2.21, N 2.38, B 2.50, B 2.50, N 2.58", "guest_moves_Å": 2.7, "film's_largest_move_Å": 0.2}, {"top_eV": 2.53, "neighbours_at_the_top_Å": "N 2.11, N 2.54, N 2.55, B 2.63, B 2.69, N 2.71", "next_site_eV": 1.6, "neighbours_there_Å": "N 2.06, N 2.27, N 2.33, N 2.34, B 2.45, N 2.46", "guest_moves_Å": 2.2, "film's_largest_move_Å": 0.4}, {"top_eV": 3.65, "neighbours_at_the_top_Å": "N 1.87, N 1.95, N 1.99, B 2.18, B 2.24, N 2.24", "next_site_eV": 2.12, "neighbours_there_Å": "N 1.98, N 2.08, N 2.12, N 2.37", "guest_moves_Å": 3.2, "film's_largest_move_Å": 0.4}, {"top_eV": 3.7, "neighbours_at_the_top_Å": "N 2.06, N 2.14, B 2.22, N 2.48", "next_site_eV": 1.86, "neighbours_there_Å": "N 2.11, N 2.32, N 2.35, N 2.38, N 2.70", "guest_moves_Å": 3.6, "film's_largest_move_Å": 0.9}, {"neighbours_at_the_top_Å": "N 1.98, N 2.01, B 2.22, N 2.45", "next_site_eV": 3.28, "neighbours_there_Å": "N 2.03, N 2.10, N 2.11, N 2.20", "guest_moves_Å": 6.0, "film's_largest_move_Å": 1.9, "lesser_sites_passed": 4}], "film's_bonds_changed_at_the_end": {"broken": {"B–N": 3}, "made": {"B–N": 2}}, "lasting_change_in_the_film_eV": 0.38}}}, "run_times": ["further relaxations at one charge, in r²SCAN at the searches' cutoff, in our DFT code, 3 runs (133 atoms): 1,009 to 2,169 s each on 8 vCPUs (AMD EPYC, Intel Xeon).", "a stretch of the search for hops, in r²SCAN at the searches' cutoff, in our DFT code, 8 runs (133 atoms): 1,387 to 7,595 s each on 16 vCPUs (AMD EPYC, Intel Xeon).", "searches for saddles and their ends with a learned potential, and not DFT, 8 runs (133 atoms): 524 to 707 s each on one shared H100.", "saddles from proposed paths, in r²SCAN at the searches' cutoff, in our DFT code, 3 runs (133 atoms): 2,960 to 8,894 s each on 8 vCPUs (AMD EPYC, AMD EPYC 9755, Intel Xeon).", "bands that could complete a lower chain, in r²SCAN at the searches' cutoff, in our DFT code, 2 runs (133 atoms): 32 to 65 s each on one H100.", "single points in r²SCAN, with the search for lower states, in our DFT code, 12 runs (132 to 133 atoms): 94 to 955 s each on 8 vCPUs (AMD EPYC, AMD EPYC 9755, Intel Xeon).", "single points in r²SCAN, then r²SCAN+rVV10, then PBEsol, with the search for lower states, in our DFT code, 8 runs (133 atoms): 53 to 154 s each on 8 vCPUs (AMD EPYC, AMD EPYC 9755, Intel Xeon).", "single points in HSE06, then DD-PBE0, with the search for lower states, in our DFT code, 6 runs (133 atoms): 15 to 18 s each on one H100.", "relaxations of the film with the guest taken out, in r²SCAN at the searches' cutoff, in our DFT code, 4 runs (132 atoms): 322 to 699 s each on 4 vCPUs (AMD EPYC, AMD EPYC 9755, Intel Xeon).", "single points in HSE06, then DD-PBE0, with the search for lower states, in our DFT code, 2 runs (133 atoms): 125 to 137 s each on 16 vCPUs (Intel Xeon).", "a stretch of the search for hops, in r²SCAN at the searches' cutoff, in our DFT code, 2 runs (133 atoms): 261 to 2,064 s each on one H100.", "saddles from proposed paths, in r²SCAN at the searches' cutoff, in our DFT code (133 atoms): 174 s on one H100."]}